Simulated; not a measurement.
{"material": "amorphous SiO₂/largely crystalline HfO₂ with an oxide layer of 50% La and 50% Zr", "family": "dipole layers between amorphous silica and largely crystalline hafnia", "design": {"dopant": "Zr", "codopant": "La", "share": 50}, "added_cations_1e14_per_cm2": {"La": 3.63, "Zr": 3.63}, "method": "Learned potentials made this structure. NEP89 quenched the two films, and PET-MAD relaxed them, and then, with every mass set to 25 u, melted the middle of the stack at 5000 K, held it at 3200 K for 4.5 ps, cooled it to 1400 K in 9 ps and then to 100 K, and relaxed it. r²SCAN at 500 eV (PAW, Γ point, dipole correction) then relaxed it for up to 12 steps, towards 0.12 eV/Å. Atoms tagged 0 stayed where the potentials put them, and those tagged 2 moved as one body. The undoped stacks' and crystalline oxides' values were calculated beforehand in the DFT code, with the same PAW files. A threshold shift is the vacuum step of a blank, which is the same stack with a layer of HfO₂, less this stack's.", "check_against_measurements": "This method missed its check: for six elements, differences between mean shifts were 0.32 V off, where 0.25 was allowed and predicting no change gives 0.44. That supports a large change's direction, and not its size. The other quantities are unchecked. No measured shift was compared for Zr.", "limits": "There is no silicon channel, gate metal or fixed charge, and the layer was put at the interface by hand. The potentials have no explicit long-range electrostatics. PET-MAD's energies favour large dipoles more than r²SCAN's do, so it probably exaggerates differences between layers. The slab's free faces can set its gap. The melt's height is fixed by an assumed volume for each oxide, which the added thickness mostly repeats.", "note": "This is one small glass. Its step scatters from glass to glass by 0.6 to 1.2 V, depending on the layer, so only the mean of many is a prediction. A state's shares are as the DFT code divides it among the atoms, and another division would give other shares.", "zero_of_the_shifts": "The blank only adds HfO₂ to HfO₂, which should shift nothing, yet its vacuum step lies 0.26 ± 0.05 V from that of the stack with no layer, for an unknown cause. So the zero of these shifts is unsure by about that much, and those from the blank were mostly more negative than the measured ones.", "threshold_shift_of_all_cells_V": {"mean": -0.437, "standard_error": 0.067, "cells": 128, "mean_from_the_stack_with_no_layer": -0.173}, "r2SCAN": {"vacuum_step_hafnia_less_silica_eV": -1.29, "slab_gap_eV": 3.851, "highest_filled_state_shares": {"Si": 0.0, "O": 0.94, "Hf": 0.06, "Zr": 0.0, "La": 0.0}, "lowest_empty_state_shares": {"Si": 0.02, "O": 0.37, "Hf": 0.02, "Zr": 0.52, "La": 0.07}, "threshold_shift_V": -0.404, "largest_force_left_eV_per_angstrom": 0.118, "dopants": {"La": {"effective_coordination_number": 5.46, "oxygen_bond_angstrom": 2.426, "share_of_its_oxygens_on_Si": 0.52, "share_of_its_oxygens_on_Hf": 0.57}, "Zr": {"effective_coordination_number": 4.98, "oxygen_bond_angstrom": 2.06, "share_of_its_oxygens_on_Si": 0.59, "share_of_its_oxygens_on_Hf": 0.35}}, "Si_O_Si_bridges": 40, "oxygens_on_one_Si": 16, "O_O_bonds": 0}, "structure_from_the_learned_potentials": {"cell_angstrom": [10.5, 10.5, 29.0], "elements": "Si O O O O O Si O O O O O Si Si O Si O O O Si O O O Si O Si Si Si O O Si Si O Si Si Si O O O Si Si O Si O O Si O O O O O Si O Si O O O O Si O Si O Si O O O O O O O O O O O O O O O Hf Hf O O O O O Hf Hf Hf Hf O O O O O O O Hf O Hf Hf O Hf O Hf Hf O O O O O Hf O O O O O O Hf O O O Hf O O Hf Hf O Hf O O Hf O Hf Hf O Hf O O O O O O Hf Hf O Zr O Zr La O O O La La O O O O O O La Zr O Zr O O", "tags": "1101111100111111100001001000011101100010000010000010101010100010111001111112221212212121112122112122222122211121121221121211111222122122111222111111111111111111111111", "positions_angstrom": [[0.996, 1.912, 11.138], [1.956, 3.247, 11.319], [5.498, 1.942, 7.573], [5.024, 7.496, 11.586], [8.027, 1.258, 12.452], [3.417, 8.003, 9.696], [2.46, 6.804, 9.174], [0.06, 1.928, 12.482], [8.62, 5.064, 6.473], [3.021, 6.167, 7.779], [1.054, 8.346, 19.99], [8.051, 3.706, 11.131], [4.856, 8.461, 10.312], [7.147, 2.503, 11.894], [3.893, 4.976, 12.174], [8.79, 7.589, 12.627], [6.149, 5.36, 10.826], [2.45, 4.68, 5.57], [6.457, 4.384, 7.802], [3.416, 8.642, 6.034], [3.221, 0.674, 7.213], [8.178, 5.669, 9.106], [1.993, 8.897, 6.83], [6.089, 3.212, 6.751], [10.195, 8.452, 12.29], [8.752, 9.887, 7.095], [2.376, 6.126, 6.265], [6.188, 8.374, 7.585], [5.011, 3.895, 5.747], [3.812, 1.578, 9.673], [2.311, 4.831, 11.652], [4.694, 1.08, 10.964], [9.232, 0.253, 5.796], [7.763, 5.248, 10.63], [10.364, 2.67, 13.922], [0.744, 7.982, 7.357], [3.233, 3.182, 7.566], [9.786, 8.64, 7.268], [1.034, 7.541, 8.893], [7.53, 5.58, 7.589], [8.826, 3.444, 6.374], [0.48, 1.343, 7.413], [0.002, 1.269, 5.854], [3.533, 9.895, 5.004], [1.389, 5.404, 12.821], [3.462, 3.5, 5.966], [7.404, 2.807, 5.903], [4.726, 8.61, 6.968], [8.807, 0.345, 8.415], [3.287, 2.171, 5.06], [3.013, 8.314, 13.322], [3.953, 1.818, 8.115], [1.621, 0.414, 11.142], [2.821, 0.724, 5.607], [2.235, 5.67, 10.277], [9.991, 2.781, 5.447], [6.114, 1.843, 10.808], [9.069, 2.975, 7.916], [5.256, 5.943, 12.044], [6.768, 6.92, 7.167], [9.789, 1.638, 8.474], [0.836, 6.633, 6.427], [3.92, 0.05, 16.345], [7.237, 9.408, 6.921], [4.785, 9.96, 10.849], [10.473, 1.994, 9.888], [3.986, 1.377, 12.355], [3.229, 7.18, 5.353], [1.272, 0.677, 5.093], [8.508, 6.382, 11.574], [6.338, 3.165, 13.131], [6.036, 8.392, 9.199], [8.754, 7.024, 18.258], [3.948, 3.807, 18.075], [8.729, 8.718, 20.27], [10.056, 5.373, 23.947], [1.999, 5.379, 23.986], [7.568, 3.631, 22.178], [4.46, 5.352, 16.647], [0.851, 0.124, 23.567], [1.244, 2.799, 18.879], [10.094, 3.623, 21.99], [2.001, 8.873, 23.986], [9.075, 2.074, 20.372], [4.801, 5.385, 23.928], [2.847, 1.959, 18.3], [3.432, 8.878, 22.452], [10.383, 3.829, 19.872], [4.957, 3.87, 19.845], [3.621, 8.949, 20.235], [4.803, 1.884, 23.93], [8.769, 5.316, 20.33], [10.093, 7.125, 21.99], [4.842, 7.13, 21.97], [6.018, 5.666, 19.473], [7.811, 8.911, 12.683], [8.684, 5.381, 22.474], [3.668, 5.353, 20.394], [8.684, 1.881, 22.474], [0.852, 7.126, 23.569], [7.57, 7.133, 22.179], [6.092, 0.133, 23.562], [4.801, 8.882, 23.926], [4.599, 7.097, 19.804], [0.853, 3.625, 23.569], [2.313, 0.125, 22.168], [4.841, 3.628, 21.973], [5.014, 4.045, 15.351], [9.103, 3.65, 18.202], [6.574, 5.449, 16.836], [6.094, 3.632, 23.561], [2.572, 5.536, 15.642], [5.972, 8.575, 19.289], [7.241, 5.383, 23.991], [0.738, 7.294, 14.908], [2.316, 3.628, 22.171], [10.057, 8.881, 23.946], [9.434, 7.571, 16.119], [9.249, 9.452, 15.038], [2.003, 1.874, 23.986], [1.774, 0.233, 18.366], [6.094, 7.133, 23.558], [6.867, 0.409, 19.34], [8.913, 0.263, 17.785], [7.738, 5.19, 18.434], [8.146, 1.872, 18.746], [3.072, 1.47, 16.23], [3.433, 1.878, 22.454], [7.244, 1.884, 23.996], [7.566, 0.134, 22.18], [5.038, 10.407, 19.843], [7.241, 8.884, 23.992], [3.432, 5.38, 22.454], [7.81, 9.106, 18.552], [2.313, 7.128, 22.167], [8.684, 8.884, 22.472], [6.644, 3.249, 18.925], [9.552, 1.564, 14.779], [9.631, 5.556, 16.099], [4.84, 0.131, 21.973], [10.061, 1.875, 23.942], [10.092, 0.121, 21.987], [10.073, 7.101, 19.912], [2.092, 8.76, 18.48], [2.773, 9.348, 16.294], [0.649, 5.233, 14.77], [6.02, 6.127, 13.436], [2.744, 7.62, 15.138], [3.795, 2.729, 14.06], [5.044, 10.359, 15.256], [1.272, 3.115, 14.621], [3.464, 7.153, 18.162], [0.344, 0.239, 16.327], [6.329, 8.448, 14.62], [7.539, 8.41, 16.616], [0.928, 10.312, 13.806], [0.746, 5.535, 19.562], [8.612, 6.953, 14.134], [0.383, 8.471, 17.309], [4.642, 7.148, 15.646], [7.361, 4.655, 14.639], [1.587, 9.298, 12.356], [4.013, 1.862, 20.055], [9.267, 10.433, 13.316], [9.572, 4.065, 13.84], [4.385, 0.174, 17.93]]}, "structure_after_r2SCAN": {"cell_angstrom": [10.5, 10.5, 29.0], "elements": "Si O O O O O Si O O O O O Si Si O Si O O O Si O O O Si O Si Si Si O O Si Si O Si Si Si O O O Si Si O Si O O Si O O O O O Si O Si O O O O Si O Si O Si O O O O O O O O O O O O O O O Hf Hf O O O O O Hf Hf Hf Hf O O O O O O O Hf O Hf Hf O Hf O Hf Hf O O O O O Hf O O O O O O Hf O O O Hf O O Hf Hf O Hf O O Hf O Hf Hf O Hf O O O O O O Hf Hf O Zr O Zr La O O O La La O O O O O O La Zr O Zr O O", "tags": "1101111100111111100001001000011101100010000010000010101010100010111001111112221212212121112122112122222122211121121221121211111222122122111222111111111111111111111111", "positions_angstrom": [[1.037, 1.927, 11.101], [2.011, 3.256, 11.26], [5.498, 1.942, 7.573], [4.969, 7.49, 11.535], [8.077, 1.29, 12.344], [3.416, 8.065, 9.636], [2.475, 6.836, 9.159], [0.108, 1.971, 12.442], [8.62, 5.064, 6.473], [3.021, 6.167, 7.779], [1.066, 8.434, 19.897], [8.085, 3.735, 11.077], [4.853, 8.484, 10.282], [7.179, 2.535, 11.831], [3.957, 4.95, 12.127], [8.802, 7.636, 12.579], [6.184, 5.396, 10.777], [2.45, 4.68, 5.57], [6.457, 4.384, 7.802], [3.416, 8.642, 6.034], [3.221, 0.674, 7.213], [8.212, 5.686, 9.078], [1.993, 8.897, 6.83], [6.089, 3.212, 6.751], [10.204, 8.496, 12.239], [8.752, 9.887, 7.095], [2.376, 6.126, 6.265], [6.188, 8.374, 7.585], [5.011, 3.895, 5.747], [3.814, 1.575, 9.668], [2.372, 4.833, 11.616], [4.724, 1.094, 10.943], [9.232, 0.253, 5.796], [7.797, 5.278, 10.598], [10.395, 2.711, 13.873], [0.744, 7.982, 7.357], [3.233, 3.182, 7.566], [9.786, 8.64, 7.268], [1.033, 7.541, 8.891], [7.53, 5.58, 7.589], [8.826, 3.444, 6.374], [0.48, 1.343, 7.413], [0.002, 1.269, 5.854], [3.533, 9.895, 5.004], [1.483, 5.385, 12.813], [3.462, 3.5, 5.966], [7.404, 2.807, 5.903], [4.726, 8.61, 6.968], [8.807, 0.345, 8.415], [3.287, 2.171, 5.06], [3.061, 8.413, 13.334], [3.953, 1.818, 8.115], [1.652, 0.426, 11.115], [2.821, 0.724, 5.607], [2.286, 5.714, 10.276], [9.991, 2.781, 5.447], [6.127, 1.881, 10.76], [9.069, 2.975, 7.916], [5.282, 5.961, 11.996], [6.768, 6.92, 7.167], [9.789, 1.638, 8.474], [0.836, 6.633, 6.427], [3.977, 0.146, 16.285], [7.237, 9.408, 6.921], [4.824, 9.977, 10.826], [10.49, 1.999, 9.873], [4.028, 1.374, 12.342], [3.229, 7.18, 5.353], [1.272, 0.677, 5.093], [8.537, 6.415, 11.539], [6.391, 3.194, 13.08], [6.048, 8.398, 9.193], [8.818, 7.102, 18.173], [3.991, 3.875, 18.004], [8.745, 8.779, 20.197], [10.075, 5.45, 23.866], [2.018, 5.456, 23.905], [7.586, 3.708, 22.097], [4.512, 5.421, 16.58], [0.87, 0.2, 23.486], [1.267, 2.884, 18.781], [10.112, 3.7, 21.908], [2.019, 8.949, 23.905], [9.08, 2.146, 20.288], [4.819, 5.462, 23.847], [2.881, 2.053, 18.228], [3.45, 8.954, 22.37], [10.403, 3.898, 19.787], [4.989, 3.958, 19.765], [3.637, 9.03, 20.161], [4.821, 1.961, 23.848], [8.778, 5.394, 20.245], [10.112, 7.202, 21.909], [4.86, 7.206, 21.888], [6.023, 5.756, 19.338], [7.823, 8.956, 12.623], [8.703, 5.458, 22.393], [3.705, 5.44, 20.315], [8.702, 1.958, 22.392], [0.87, 7.202, 23.487], [7.588, 7.21, 22.097], [6.111, 0.21, 23.48], [4.819, 8.959, 23.844], [4.623, 7.184, 19.725], [0.871, 3.701, 23.487], [2.332, 0.202, 22.087], [4.86, 3.705, 21.892], [5.055, 4.097, 15.308], [9.142, 3.722, 18.117], [6.64, 5.521, 16.737], [6.112, 3.709, 23.48], [2.608, 5.583, 15.638], [5.999, 8.668, 19.237], [7.259, 5.459, 23.91], [0.761, 7.312, 14.793], [2.334, 3.705, 22.09], [10.075, 8.958, 23.864], [9.475, 7.628, 16.048], [9.254, 9.505, 14.977], [2.021, 1.951, 23.905], [1.806, 0.325, 18.282], [6.112, 7.209, 23.477], [6.89, 0.5, 19.27], [8.937, 0.337, 17.704], [7.776, 5.269, 18.35], [8.165, 1.952, 18.659], [3.127, 1.562, 16.159], [3.451, 1.954, 22.373], [7.262, 1.961, 23.915], [7.584, 0.211, 22.098], [5.068, 10.486, 19.776], [7.259, 8.961, 23.911], [3.45, 5.457, 22.372], [7.834, 9.194, 18.487], [2.331, 7.205, 22.085], [8.702, 8.96, 22.391], [6.684, 3.351, 18.85], [9.539, 1.614, 14.699], [9.681, 5.611, 16.05], [4.859, 0.208, 21.891], [10.079, 1.951, 23.861], [10.11, 0.198, 21.906], [10.106, 7.172, 19.84], [2.138, 8.863, 18.416], [2.844, 9.442, 16.219], [0.706, 5.257, 14.753], [6.057, 6.165, 13.376], [2.748, 7.684, 15.125], [3.826, 2.801, 13.991], [5.126, 10.467, 15.219], [1.294, 3.111, 14.611], [3.507, 7.259, 18.077], [0.372, 0.323, 16.253], [6.354, 8.516, 14.581], [7.569, 8.472, 16.571], [0.942, 10.347, 13.771], [0.779, 5.598, 19.524], [8.617, 7.017, 14.091], [0.48, 8.532, 17.173], [4.662, 7.205, 15.563], [7.409, 4.706, 14.568], [1.61, 9.32, 12.338], [4.026, 1.949, 19.983], [9.279, 10.476, 13.252], [9.632, 4.121, 13.784], [4.417, 0.26, 17.876]]}, "run_times": ["melt and quench of 2 cells with the learned potential PET-MAD, 64 runs (166 atoms): 2,901 to 5,282 s each on 4 vCPUs (AMD EPYC, Intel Xeon).", "r²SCAN relaxation, 128 runs (166 atoms): 140 to 1,942 s each on 16 vCPUs (AMD EPYC, Intel Xeon).", "HSE06 single point, 4 runs (166 atoms): 425 to 568 s each on 16 vCPUs (AMD EPYC)."]}